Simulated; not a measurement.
{"formula": "MgPtF6", "space_group": "R-3", "property": "band gap under pressure", "method": {"name": "r²SCAN, from cells of slightly less and more volume with the shape and atoms relaxed, at 0 K", "program": "dft", "known_error": "In our tests of r²SCAN on nine mostly stiff crystals without moments, the gap's dE/d ln V was on average 1.0 eV from the measured one and its dE/dP 7 meV per GPa, though a soft crystal's error per GPa can be many times that."}, "notes": ["The slopes leave out spin–orbit coupling, which can change them.", "The remaining notes are on the crystal's structure and ground state.", "In our tests on compounds of Rh, Ir, Pd, Pt or Au with oxygen or a halogen, the gap in r²SCAN was typically 30 to 50% narrower than HSE06's, which may itself be too wide.", "With spin–orbit coupling a gap in r²SCAN is usually too narrow, so it needn't be nearer the real one than the gap without."], "structure": {"cell": {"a": 4.985, "c": 13.666}, "sites": [["Mg", "3a", 0, 0, 0], ["Pt", "3b", 0, 0, 0.5], ["F", "18f", 0.0056, 0.3627, 0.2494]], "relaxed_in": "r²SCAN", "starting_structure": "a calculated one, made by putting other elements into a structure from the Materials Project or the Crystallography Open Database and relaxing it with the learned potential PET-OMat"}, "values": {"gap_slope_with_pressure_meV_per_GPa": 52.6, "gap_slope_with_log_volume_eV": -1.75, "least_direct_gap_slope_with_log_volume_eV": -1.75, "hydrostatic_bulk_modulus_GPa": 33.3}, "ground_state": {"method": "r²SCAN", "program": "dft", "energy_above_hull_meV_per_atom": 0, "band_gap_eV": 3.03, "band_gap_with_spin_orbit_eV": 2.89, "magnetic_order": "none"}, "notes_on_the_results": {"notes": ["With 2% less and more volume (steps of 0.02 in ln V), and the shape and atoms relaxed, the pressure changes by +0.73 and −0.60 GPa, which is a bulk modulus of 33.3 GPa. Each 1% of volume changes a by 0.51% and c by −0.03%.", "The r²SCAN gap changes by +35 meV when squeezed and by −35 meV when stretched, so dE/d ln V is −1.75 eV and dE/dP is 52.6 meV per GPa.", "The gap stays direct, so the least direct gap has nearly the same slope."]}, "run_times": {"this_property": ["r²SCAN relaxation in a fixed cell, 5 runs (8 atoms, 432 k-points): from 6 s (1 step) to 12 s (4 steps) on 16 vCPUs (AMD EPYC), summing to 45 s.", "r²SCAN single point with band energies, 3 runs (8 atoms, bands at 40 k-points): from 7 s (100 k-points) to 13 s (98 k-points) on 4 vCPUs (AMD EPYC), summing to 29 s.", "Together these used 14 vCPU-minutes."]}}